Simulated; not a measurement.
{"formula": "Ba2ZnF6", "space_group": "I4/mmm", "property": "large polarons", "method": {"name": "r²SCAN, by Fröhlich's model and Feynman's solution of it, from the band masses, the Born charges and the vibrations at Γ", "program": "dft", "known_error": "In our tests on six simple semiconductors and halides, the electrons' coupling lay within 20% of the value that follows from measurements in five (listed by Devreese, arXiv:cond-mat/0004497) and was half of it in CuCl (whose measured phonon we took from memory), and holes, edges of d or f bands and compounds of Pb, Bi or Po weren't tested."}, "notes": ["Masses are in electron masses, at the polar phonons' energy from each band edge, and α is the Fröhlich coupling. The model leaves out short-range forces, which can trap a carrier whatever its α.", "Here k is in the reciprocal vectors of the cell that is given.", "The remaining notes are on the crystal's structure and ground state.", "The gap of a halide in r²SCAN is typically 25 to 35% too narrow, by our tests."], "structure": {"cell": {"a": 4.122, "c": 15.965}, "sites": [["Ba", "4e", 0, 0, 0.3496], ["Zn", "2a", 0, 0, 0], ["F", "4c", 0, 0.5, 0], ["F", "4d", 0, 0.5, 0.25], ["F", "4e", 0, 0, 0.1212]], "relaxed_in": "r²SCAN", "starting_structure": "a calculated one from the Materials Project"}, "values": {"electron_frohlich_coupling": 5.04, "electron_polaron_binding_meV": 201, "electron_polaron_mass_m_e": 2.4, "hole_frohlich_coupling": null, "hole_polaron_binding_meV": null, "hole_polaron_mass_m_e": null, "mean_longitudinal_polar_phonon_meV": 37}, "ground_state": {"method": "r²SCAN", "program": "dft", "energy_above_hull_meV_per_atom": 4, "magnetic_order": "none"}, "notes_on_the_results": {"notes": ["ε∞ is 2.52 and ε₀ is 15.5, and 1/ε∞ − 1/ε₀, as a mean over directions, is 0.333. The longitudinal polar modes that screen most lie between 15 and 59 meV. One mean stands for them only roughly.", "Electrons, at Γ: the conductivity mass is 0.60, and α uses ⟨√m⟩² = 0.59. Summed over the polar modes, α is 5.04, and with a mean phonon of 37 meV the length √(ħ/2mω) is 13.2 Å. The polaron is bound by 201 meV, and its mass is 2.4.", "Holes, at the zone-boundary point k = (0.5, 0.5, 0): by our interpolation, one of their bands is flat, or curves the other way, in some direction, so no mass is given, and the model isn't applied.", "Each band within 0.12 eV of an edge is calculated out to 0.4 Å⁻¹ from it, and interpolated smoothly between the calculated directions. The conductivity mass is from the carriers' mean squared speed in those bands, by Boltzmann's weights. Their kT is set to two fifths of the phonons' energy, so that a parabolic band's current would be carried at that energy.", "For the coupling and the range of masses, a band is taken as a parabola in each direction, which understates α and the polaron's mass where it flattens further out. Where it doesn't reach the phonons' energy, the parabola is fitted where it comes nearest to that, and is rough. In the coupling, a split-off band counts by its Boltzmann factor at 300 K, or is left out if it's over 0.04 eV away and flat in some direction. A polaron's mass is the conductivity mass times the factor that Feynman's whole solution gives for the ellipsoid that best fits its band."]}, "run_times": {"this_property": ["r²SCAN DFPT Γ-point phonons, permittivity and Born charges with their ground state (9 atoms, 64 k-points, 64-point k-mesh for the density and further k-points of its own for the field's response): 30 s on 4 vCPUs (AMD EPYC).", "r²SCAN single point with band energies, 3 runs (9 atoms, 64 k-points): from 6 s (bands at 42 k-points) to 15 s (bands at 169 k-points) on 4 vCPUs, summing to 28 s.", "Together these used 3.9 vCPU-minutes."]}}